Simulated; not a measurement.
{"formula": "MnB2", "space_group": "Pmmn", "property": "magnetic ground state among collinear orders", "method": {"name": "r²SCAN", "program": "dft", "known_error": "On metals of V to Ni other than oxides and halides in our tests, it told rightly whether a magnet has a net moment or is an antiferromagnet in 82 of 96, made strong magnets' net moments 14% too large on average, and gave moments to 13 of 22 that have no magnetic order. Its competing phases and elements may have used one too. Put on one zero, their energies agreed within 0.13 meV per atom in nine of ten, but about one magnetic run in fifty ended in another state."}, "notes": ["The moments are spins alone, and a site's is that within a sphere whose radius is about 0.4 of its atom's shortest bond.", "r²SCAN can give a metal moments that are too large, or that the real one lacks, and can choose the wrong order."], "caution": "Some of these results are doubtful; see the notes after them.", "structure": {"origin_choice": 2, "cell": {"a": 2.833, "b": 4.321, "c": 3.828}, "sites": [["Mn", "2a", 0.25, 0.25, 0.1323], ["B", "4e", 0.25, 0.046, 0.6327]], "relaxed_in": "r²SCAN", "starting_structure": "a calculated one from the Alexandria database"}, "values": {"magnetic_order": "antiferromagnetic", "kind_of_order_is_decided_in_this_method": true, "net_moment_μB_per_formula_unit": 0.0, "site_moments_μB": {"Mn": [1.11, -1.11]}, "list_of_orders": [{"order": "the ground state's order (spins opposed in half of the Mn–Mn pairs at 2.78 Å, all at 2.83 Å, 2/3 at 3.81 Å and all at 4.32 Å)", "energy_meV_per_magnetic_atom": -44}, {"order": "spins opposed in half of the Mn–Mn pairs at 2.78 Å, all at 2.83 Å, 2/3 at 3.81 Å and none at 4.32 Å", "energy_meV_per_magnetic_atom": -42}, {"order": "spins opposed in half of the Mn–Mn pairs at 2.78 Å, all at 2.83 Å, 2/3 at 3.81 Å and half at 4.32 Å", "energy_meV_per_magnetic_atom": -40}, {"order": "spins opposed in half of the Mn–Mn pairs at 2.78 Å, all at 2.83 Å, half at 3.81 Å and all at 4.32 Å", "energy_meV_per_magnetic_atom": -33}, {"order": "parallel spins", "energy_meV_per_magnetic_atom": 0}, {"order": "spins opposed in all of the Mn–Mn pairs at 2.78 Å, none at 2.83 Å, 2/3 at 3.81 Å and none at 4.32 Å", "energy_meV_per_magnetic_atom": 62}]}, "measured": ["Measured on MnB2 (AlB2 type, P6/mmm): saturation moment per atom 0.0633 μB.", "Measured on MnB2 (P6/mmm): saturation moment per atom 0.19 μB (per Mn atom, corrected for Mn3B4 impurity)."], "ground_state": {"method": "r²SCAN", "program": "dft", "energy_above_hull_meV_per_atom": 93}, "notes_on_the_results": {"notes": ["By their coarse meshes of k-points, the list's energies can be several meV off.", "Another structure of this formula, a measured one (COD 9015638) in space group P6/mmm, lies 89 meV per atom below the crystal.", "Spins are opposed in half of the Mn–Mn pairs at 2.77 Å and in all at 2.83 Å.", "This is the lowest state found from 18 collinear starts. The list's distances and energies, per Mn, are from rougher runs with fewer k-points, on the structure relaxed from parallel spins. With the two compared states relaxed and with the full k-points, this state lies 45 meV per Mn below parallel spins. The list leaves out further states, from −29 up.", "By our own fit to the orders' energies, the couplings compete. So a non-collinear order, which this search leaves out, may be lower."]}}